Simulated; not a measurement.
{"step": "a step that breaks O153–H277, O154–Al235, O156–Al189, Al195–F276, Al206–O249 and Al206–F276 and forms O156–H277, Al174–O211, Al189–F276 and Al246–O260, which the search gave in place of Al–O + HF → Al–F + H–O", "site": "one of the stack's own Al–O bonds", "place": "1.4 Å into the amorphous Al₂SiO₅ from interface 1, the Ga face, (0001), of GaN under Al₂SiO₅", "stack": "Al₂SiO₅ on GaN(0001)", "model": "The clean cell has 275 atoms and is 11.5 × 11.5 Å in the plane. It repeats 13 Å of GaN and 11 Å of amorphous Al₂SiO₅, with no vacuum. The cell is a periodic stack of 13 Å of GaN(0001), at its own r²SCAN lattice in the plane, and 11 Å of amorphous Al₂SiO₅, of about 2.8 g/cm³. The channel's two faces have 14 Ga–O, 7 N–Al, 5 N–Si, 3 N–H and 1 Ga–H bonds. The film has just enough oxygen to close every shell. The learned potentials NEP89 and PET-MAD melted the film and cooled it over about 110 ps, with restraints that kept the faces' chosen bonds, the layers and a small dipole, and kept it from crystallising. It was chosen from several such quenches for a clean gap and a weak field in the channel, in r²SCAN. r²SCAN made and undid 12 defects in it, to let it settle, and relaxed its atoms and its period. A real interface has many local structures, and this is only one model.", "method": "Plane-wave PAW DFT in our DFT code, with waves that fade out about a cutoff of 510 eV and end at 561, the one k-point (¼, ¼, ¼) and 0.01 eV of Gaussian smearing. A model of springs sketched routes for this step, with its possible partners and the sides from which they meet. PET-MAD and another learned potential followed those, and proposed 4 routes. The meta-GGA r²SCAN took a single point at each one's top, and relaxed the ends of each, with all atoms free in a fixed lattice. It ran a climbing-image nudged elastic band of five inner images on 2 of them, and the one with about the lowest top is given, with a preference for the named bonds and for low ends. The screened hybrid HSE06 then relaxed that route's ends and band again. The values in the double range-separated hybrid HISS are single points on HSE06's structures. The values in r²SCAN+rVV10 and the GGA RPBE are single points on r²SCAN's structures. The periodic images of each stage's fitted dipole are removed by this study's own model of layered dielectrics. Every functional's start, top and end were solved with a search for lower electronic states. This is one step at one site of one model, and another mechanism can be lower. The energies have no vibrations, tunnelling or temperature.", "known_errors": "Against 10 measured activation energies of H₂'s reaction with dangling bonds and of the H's loss, with zero-point terms, HSE06 was 0.35 eV off on average (16% of their size). That missed our marks, but beat predicting no change between like cases. The others' mean misses were: HISS 0.36 eV (17%), r²SCAN 0.39 eV (18%). At the Si and Ge of a channel, its barriers counted from H₂ in the gas were on average 0.33 eV too low (21%), and its energies to free an H atom 0.48 eV too high (18%). Some of the measured barriers count from H₂ dissolved in the oxide, which could move that first error by 0.1 eV (6%) either way. Those are all in Si, SiGe, SiC or SiO₂, and no other material's, passivant's or step's energy was checked. In 162 cases drawn at random, a wider search from another seed found a top over 0.1 eV lower in r²SCAN for 11, by up to 1.05 eV (65% of its barrier). In 124 cases, VASP's r²SCAN barrier on the same structures differed by 0.01 eV on average (0.9%).", "notes": ["The path was begun for the named step, so a more direct one between these ends can be much lower.", "In HSE06 and r²SCAN the step between the relaxed ends differs from its name, as O153–H277 also breaks and F276–H277 is parted at both ends.", "In HSE06 and r²SCAN the program warned that an end may lie above its minimum, which would make the barrier from it too low.", "In HSE06 the path passes a well of at least 0.24 eV, so it is more than one step, and only one of its tops was climbed.", "In HSE06 the path dips at least 0.24 eV under its end on that side of the top, so the barrier from that dip is higher.", "In r²SCAN the path passes a well of at least 0.30 eV, so it is more than one step, and only one of its tops was climbed.", "In r²SCAN the path dips at least 0.30 eV under its end on that side of the top, so the barrier from that dip is higher.", "The two paths differ in whether O219–Al222 changes, so some of the functionals' spread may come from that."], "conventions": "The reaction energy is the end's less the start's. Each is this route's own local minimum, with the reactants or the products side by side, and their lowest form can lie well under it. Atoms keep their numbers in the clean stack, but for added ones and the site's own H, which follow those, and z runs across the layers. Each near atom is given in one periodic image, so a bond may cross the cell's edge. An IAO charge is an atom's charge in our DFT code's intrinsic atomic orbitals.", "bonds_in_HSE06": {"broken": ["O153–H277", "O154–Al235", "O156–Al189", "Al195–F276", "Al206–O249", "Al206–F276"], "formed": ["O156–H277", "Al174–O211", "Al189–F276", "Al246–O260"]}, "barrier_eV": {"HSE06": 1.11, "HISS": 1.24, "r²SCAN": 1.04, "r²SCAN+rVV10": 1.01, "RPBE": 0.83}, "reverse_barrier_eV": {"HSE06": 0.69, "HISS": 0.73, "r²SCAN": 0.68, "r²SCAN+rVV10": 0.67, "RPBE": 0.61}, "reaction_energy_eV": {"HSE06": 0.42, "HISS": 0.51, "r²SCAN": 0.36, "r²SCAN+rVV10": 0.34, "RPBE": 0.23}, "eV over the neutral site alone and HF in the gas": {"start": {"HSE06": 0.47, "HISS": 0.3, "r²SCAN": 0.25, "r²SCAN+rVV10": 0.07, "RPBE": 1.25}, "top": {"HSE06": 1.58, "HISS": 1.54, "r²SCAN": 1.29, "r²SCAN+rVV10": 1.08, "RPBE": 2.08}, "end": {"HSE06": 0.89, "HISS": 0.81, "r²SCAN": 0.61, "r²SCAN+rVV10": 0.41, "RPBE": 1.48}}, "agreement_of_the_functionals": {"spread_of_the_barrier": "0.41 eV, or 37% of HSE06's barrier", "all_give_the_reaction_energy_one_sign": true}, "paths": {"HSE06": {"distance_along_it_angstrom": [0.0, 1.52, 3.02, 4.1, 6.12, 7.47, 9.41], "uncorrected_energy_eV": [0.0, 0.41, 1.11, 0.97, 0.18, 0.3, 0.42], "lengths_angstrom": {"O153–H277": [0.97, 1.35, 2.27, 1.95, 2.84, 3.12, 4.54], "O154–Al235": [2.08, 2.13, 2.13, 2.09, 2.13, 2.27, 2.44], "O156–Al189": [2.05, 2.06, 2.16, 2.23, 2.42, 2.92, 2.99], "O156–H277": [2.46, 2.61, 1.21, 0.98, 1.65, 1.58, 1.02], "Al174–O211": [2.68, 2.21, 2.1, 2.12, 2.11, 2.14, 2.16], "Al189–F276": [3.57, 2.72, 2.74, 2.18, 1.89, 1.73, 1.75], "Al195–F276": [1.95, 2.12, 2.19, 1.88, 1.97, 2.69, 3.11], "Al206–O249": [1.95, 2.21, 2.99, 2.91, 2.82, 2.81, 2.82], "Al206–F276": [1.8, 2.55, 2.18, 2.66, 2.88, 3.15, 3.45], "Al246–O260": [2.84, 2.29, 2.05, 2.03, 2.0, 2.02, 2.07], "F276–H277": [1.92, 1.02, 1.21, 2.06, 3.67, 3.31, 3.28]}}, "r²SCAN": {"distance_along_it_angstrom": [0.0, 1.51, 3.02, 4.25, 6.41, 7.75, 9.69], "uncorrected_energy_eV": [0.0, 0.37, 1.04, 0.89, 0.06, 0.23, 0.36], "lengths_angstrom": {"O153–H277": [0.98, 1.31, 2.26, 1.94, 3.04, 3.15, 4.54], "O154–Al235": [2.07, 2.11, 2.14, 2.1, 2.12, 2.25, 2.43], "O156–Al189": [2.06, 2.06, 2.17, 2.25, 2.36, 2.93, 2.99], "O156–H277": [2.44, 2.61, 1.21, 0.99, 1.85, 1.62, 1.03], "Al174–O211": [2.63, 2.17, 2.08, 2.09, 2.09, 2.11, 2.13], "Al189–F276": [3.57, 2.71, 2.74, 1.97, 1.9, 1.74, 1.75], "Al195–F276": [1.95, 2.08, 2.2, 1.95, 1.96, 2.67, 3.08], "Al206–O249": [1.97, 2.19, 3.0, 2.89, 2.85, 2.83, 2.85], "Al206–F276": [1.81, 2.56, 2.18, 2.8, 2.85, 3.13, 3.42], "O219–Al222": [2.2, 2.2, 2.18, 2.26, 2.33, 2.54, 2.56], "Al246–O260": [2.82, 2.27, 2.05, 2.02, 2.01, 2.02, 2.07], "F276–H277": [1.94, 1.06, 1.22, 2.09, 3.9, 3.39, 3.32]}}}, "hydrogen's_vibrations_in_r²SCAN": {"moving_atoms_with_all_others_held": ["H277"], "harmonic_modes_per_cm": {"start": [839, 1024, 3455], "top": ["688i", 1361, 1518], "end": [958, 1536, 2452]}, "zero_point_energy_to_add_eV": {"barrier": {"H": -0.151, "D": -0.107}, "reverse_barrier": {"H": -0.128, "D": -0.091}, "reaction_energy": {"H": -0.023, "D": -0.016}}}, "rates": {"about": "Estimates as (kT/h) exp(−barrier/kT), with any zero-point term above, and with no entropy or tunnelling. They are for atoms that already lie as at that end, so the supply of a reactant isn't in them. A barrier under 0.15 eV has none, nor has a path with no top between its ends, or an end that is held or that lies over a dip. The isotope ratio is from the harmonic partition functions of the modes above. An error of 0.1 eV is a factor of 18 at 125 °C, and of 6 at 400 °C.", "forward at 125 °C": {"log10_per_second": {"HSE06": 0.8, "HISS": -0.9, "r²SCAN": 1.7, "r²SCAN+rVV10": 2.0, "RPBE": 4.3}, "spread_in_decades": 5.2, "rate_over_that_with_D_for_every_moving_H": 4.0}, "forward at 400 °C": {"log10_per_second": {"HSE06": 6.0, "HISS": 5.0, "r²SCAN": 6.5, "r²SCAN+rVV10": 6.7, "RPBE": 8.1}, "spread_in_decades": 3.1, "rate_over_that_with_D_for_every_moving_H": 2.4}}, "electrons_in_HSE06": {"gap of GaN, eV": 3.21, "start": {"iao_charges": {"F276": -0.53, "H277": 0.41, "O156": -0.83, "Al189": 1.33}}, "top": {"iao_charges": {"F276": -0.47, "H277": 0.4, "O156": -0.77, "Al189": 1.34}}, "end": {"iao_charges": {"F276": -0.55, "H277": 0.38, "O156": -0.71, "Al189": 1.35}}}, "ends_in_HSE06": {"start": [{"atom": "F276", "bonds_angstrom": {"Al206": 1.802, "Al195": 1.949}, "bond_angles_degrees": [102.1]}, {"atom": "H277", "bonds_angstrom": {"O153": 0.974}}, {"atom": "O156", "bonds_angstrom": {"Si255": 1.655, "Ga141": 1.949, "Al189": 2.054}, "bond_angles_degrees": [92.0, 119.4, 146.0]}, {"atom": "Al189", "bonds_angstrom": {"O217": 1.754, "O155": 1.831, "O152": 1.849, "O267": 1.852, "O156": 2.054}}], "end": [{"atom": "F276", "bonds_angstrom": {"Al189": 1.753}}, {"atom": "H277", "bonds_angstrom": {"O156": 1.016}}, {"atom": "O156", "bonds_angstrom": {"H277": 1.016, "Si255": 1.702, "Ga141": 1.969}, "bond_angles_degrees": [100.5, 105.3, 151.6]}, {"atom": "Al189", "bonds_angstrom": {"O217": 1.736, "F276": 1.753, "O155": 1.85, "O152": 1.91, "O267": 1.937}}]}, "near_atoms_in_HSE06_angstrom": {"start": {"H277": [-0.89, 0.55, -0.19], "O156": [1.53, 0.18, -0.42], "F276": [-1.9, -0.35, 1.18], "Si255": [1.7, 0.76, 1.12], "O153": [-1.33, 1.36, -0.48], "Al189": [1.26, -1.74, 0.26], "O152": [-0.39, -1.84, -0.57], "O185": [0.36, 1.51, 1.75], "O267": [1.51, -0.74, 1.8], "Al235": [-0.37, 2.73, 0.44], "Al206": [-3.18, 0.62, 0.37], "Al195": [-2.04, -2.07, 0.27], "N123": [0.14, -0.03, -2.99], "Ga138": [-1.19, 1.26, -2.52], "Ga141": [1.9, 0.48, -2.31], "Ga137": [-0.34, -1.83, -2.44], "O163": [-3.15, -0.91, -0.63], "O157": [1.02, 3.08, -0.48], "O217": [0.89, -3.05, 1.36], "O155": [2.86, -2.17, -0.53], "O182": [-1.85, -2.71, 1.82], "O201": [2.99, 1.57, 1.5], "O193": [-2.97, 1.68, 2.04], "O219": [-0.87, -0.56, 3.68], "N128": [2.34, 2.23, -3.0], "O154": [-1.62, 4.07, -0.55], "Al246": [-2.22, 2.91, 3.03], "Si258": [0.71, -4.61, 1.04], "Al265": [3.81, 2.99, 0.92], "O161": [4.28, 2.37, -0.69], "O160": [5.0, -0.19, -0.63], "O211": [-3.89, -0.39, 3.59], "Ga146": [4.13, 2.74, -2.47], "O249": [-4.87, 0.41, 1.33], "Al212": [5.68, 1.42, 0.1], "O260": [-4.88, 2.11, 3.63], "Al174": [-4.65, -2.96, 3.72]}, "top, those over 0.1 Å from the start": {"H277": [0.0, 0.0, 0.0], "O156": [1.15, 0.16, -0.33], "F276": [-0.95, -0.31, 0.69], "Si255": [1.64, 0.73, 1.21], "O153": [-1.46, 1.63, -0.59], "Al189": [1.25, -1.9, 0.32], "O152": [-0.3, -2.22, -0.65], "O185": [0.39, 1.56, 1.86], "Al206": [-2.79, 0.74, 0.16], "Al195": [-1.93, -2.21, 0.2], "O163": [-2.98, -0.91, -0.52], "O217": [0.85, -3.15, 1.45], "O182": [-1.89, -2.46, 1.87], "O201": [2.99, 1.5, 1.39], "O193": [-2.91, 1.21, 1.93], "O154": [-1.59, 4.25, -0.57], "Al246": [-2.52, 2.7, 3.1], "Si258": [0.7, -4.71, 1.11], "O211": [-3.98, -0.68, 3.52], "O249": [-5.39, 0.44, 1.59], "O260": [-4.39, 2.06, 3.64], "Al174": [-4.6, -2.68, 3.67]}, "end, those over 0.1 Å from the start": {"H277": [3.07, 1.34, -0.52], "O156": [2.27, 0.71, -0.47], "F276": [0.31, -0.39, -0.11], "Si255": [1.8, 0.71, 1.16], "O153": [-1.47, 1.5, -0.49], "Al189": [1.06, -1.92, 0.28], "O152": [-0.48, -2.53, -0.67], "O185": [0.42, 1.41, 1.77], "O267": [1.72, -0.83, 1.74], "Al235": [-0.4, 2.54, 0.5], "Al206": [-2.93, 0.77, 0.16], "Al195": [-2.05, -2.39, 0.18], "Ga138": [-1.19, 1.26, -2.36], "O163": [-2.91, -0.91, -0.46], "O157": [0.91, 3.12, -0.44], "O217": [0.82, -3.12, 1.51], "O155": [2.71, -2.15, -0.54], "O182": [-1.82, -2.37, 1.85], "O201": [3.0, 1.61, 1.73], "O193": [-2.9, 1.21, 1.93], "O219": [-0.96, -0.49, 3.66], "O154": [-1.69, 4.27, -0.64], "Al246": [-2.49, 2.74, 3.07], "Si258": [0.71, -4.7, 1.12], "Al265": [3.81, 3.0, 1.11], "O161": [4.17, 2.33, -0.58], "O211": [-3.99, -0.64, 3.58], "O249": [-5.34, 0.45, 1.59], "Al212": [5.61, 1.36, 0.2], "O260": [-4.37, 2.09, 3.65], "Al174": [-4.54, -2.72, 3.68]}}, "other_routes_in_r²SCAN": ["Its top lies 0.00 eV over the given one's, and in it O153–H277 also breaks and F276–H277 doesn't change as named."], "run_times": ["r²SCAN relaxation in our DFT code (275 atoms): 123 s on 16 vCPUs (AMD EPYC).", "r²SCAN single point with a search for lower states in our DFT code, 4 runs (275 to 277 atoms): 134 to 712 s each on 16 vCPUs (AMD EPYC, Intel Xeon).", "sketches of the reaction's routes from a model of springs: 4 s on 2 vCPUs (AMD EPYC).", "searches for saddles and their ends with a learned potential, and not DFT (277 atoms): 35 s on one shared H100.", "r²SCAN single point in our DFT code, 4 runs (277 atoms): 49 to 141 s each on 16 vCPUs (AMD EPYC, AMD EPYC 9755, Intel Xeon, Intel Xeon Platinum 8259CL).", "r²SCAN relaxation of a reaction's end in our DFT code, 9 runs (277 atoms): 64 to 572 s each on 16 vCPUs (AMD EPYC, AMD EPYC 9755, Intel Xeon, Intel Xeon 6975P-C).", "search of the reaction's routes with the learned potential PET-MAD (277 atoms): 1,256 s on 16 vCPUs (AMD EPYC).", "r²SCAN elastic band in our DFT code, 2 runs (277 atoms): 1,979 to 2,152 s each on 16 vCPUs (Intel Xeon 6975P-C, Intel Xeon Platinum 8488C).", "HSE06 relaxation in our DFT code (275 atoms): 426 s on 16 vCPUs (AMD EPYC).", "HSE06 single point with a search for lower states in our DFT code (275 atoms): 43 s on one H200.", "HSE06 relaxation of a reaction's end in our DFT code, 2 runs (277 atoms): 350 to 559 s each on 16 vCPUs (Intel Xeon).", "HSE06 elastic band in our DFT code (277 atoms): 2,870 s on 32 vCPUs (AMD EPYC).", "HSE06 single point with a search for lower states in our DFT code, 3 runs (277 atoms): 734 to 791 s each on 32 vCPUs (AMD EPYC).", "HISS single point with a search for lower states in our DFT code, 3 runs (277 atoms): 1,790 to 2,109 s each on 32 vCPUs (Intel Xeon).", "HISS single point with a search for lower states in our DFT code (275 atoms): 75 s on one H100.", "RPBE single point with a search for lower states in our DFT code, 4 runs (275 to 277 atoms): 118 to 151 s each on 16 vCPUs (AMD EPYC, Intel Xeon).", "r²SCAN+rVV10 single point with a search for lower states in our DFT code, 4 runs (275 to 277 atoms): 212 to 283 s each on 16 vCPUs (AMD EPYC, Intel Xeon).", "r²SCAN displacements of hydrogen in our DFT code, 3 runs (277 atoms): 251 to 299 s each on 16 vCPUs (AMD EPYC, Intel Xeon)."]}